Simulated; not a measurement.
{"formula": "BaY2O4", "space_group": "Pnma", "property": "point defect", "of": {"defect": "O vacancy", "site": ["O", "4c", 0.0709, 0.25, 0.5742]}, "method": {"name": "HSE06 supercell at one k-point, with the atoms relaxed from where r²SCAN left them after a search in PBEsol, and corrected for its size, with r²SCAN's changes of energy in a larger supercell of 168 atoms", "program": "VASP 6.6.1, with our DFT code for the band gap and the permittivities, and pydefect 0.10.1 for the correction", "known_error": "Seven anion vacancies' levels were 0.5 eV from measured ones on average; those tests had no larger supercell and no relaxation in the hybrid."}, "notes": ["An element's sites are numbered in the order in which the structure lists them.", "The remaining notes are on the crystal's structure and ground state.", "The gap in r²SCAN is typically 20 to 30% too narrow, by our tests."], "caution": "Some of these results are doubtful; see the notes after them.", "values": {"host_band_gap_eV": 4.85, "stable_charges": [2, 1, 0], "further_charges_may_be_stable": true, "transition_levels": [{"charges": "+2/+1", "above_valence_band_eV": 3.1, "below_conduction_band_eV": 1.75}, {"charges": "+1/0", "above_valence_band_eV": 4.23, "below_conduction_band_eV": 0.62}], "capture_of_a_carrier": {"charge_before": 1, "captures": "hole", "zero_phonon_line_eV": 3.1, "relaxation_energy_eV": 0.94, "mean_phonon_energy_meV": 47, "huang_rhys_factor": 19.8, "classical_barrier_to_nonradiative_capture_eV": 1.25, "emission_peak_if_radiative_eV": 2.17, "emission_width_at_300_K_eV": 0.58}}, "structure": {"cell": {"a": 10.412, "b": 3.455, "c": 12.127}, "sites": [["Ba", "4c", 0.2468, 0.25, 0.1491], ["Y", "4c", 0.0735, 0.25, 0.3889], ["Y", "4c", 0.078, 0.25, 0.8911], ["O", "4c", 0.0709, 0.25, 0.5742], ["O", "4c", 0.2906, 0.25, 0.8405], ["O", "4c", 0.384, 0.25, 0.5183], ["O", "4c", 0.4813, 0.25, 0.283]], "relaxed_in": "r²SCAN", "starting_structure": "a calculated one from the Materials Project"}, "ground_state": {"method": "r²SCAN", "program": "our DFT code", "energy_above_hull_meV_per_atom": 0, "magnetic_order": "none"}, "notes_on_the_results": {"notes": ["Charges from +2 to 0 were calculated, in a supercell of 84 atoms whose images lie 10.4 Å apart. There, at one mean-value k-point, away from Γ, VASP relaxed 16 defect structures with PBEsol, and then, with r²SCAN, the best at each charge that the defect held. A relaxation stops, often at its first step in the second functional, once it is predicted to gain under 4 meV more in the first or 8 meV in the second, and that gain is counted. One that runs out of steps may have up to 50 meV left. The size correction (after Kumagai and Oba) uses a static permittivity of 17.5 to 18.7 by axis. Each of three sites of O had its own search through the charges. The numbers here are for the site O1, on which the defect costs least in r²SCAN, to within 0.1 eV, in mid-gap. Of the four sites that O has, only three were calculated.", "VASP then relaxed the perfect cell and three of the defect's structures in HSE06, on the same lattice. The perfect cell's atoms moved by up to 0.01 Å, which gained 0.02 eV, and the defect's structures were given the same moves beforehand. The valence-band top is the perfect cell's highest level, moved by r²SCAN's step from its k-point to the true top. The gap of 4.85 eV is HSE06's by our DFT code on r²SCAN's structure, plus the 0.01 eV by which relaxing widened it at the cell's k-point.", "With r²SCAN, VASP also relaxed the states that are stable or nearly so in a larger supercell, of 168 atoms whose images lie 14.7 Å apart, and corrected them likewise. That changed their energies by −0.11 eV at +2, −0.04 eV at +1 and 0.00 eV at 0. HSE06 wasn't run in that cell, and its energies at those charges are given the same changes.", "As the Fermi level rises through the gap, the defect's charge goes from +2 to +1, then 0. (+2/+1) lies 3.10 eV above the valence-band top and 1.75 eV below the conduction-band bottom. (+1/0) lies 4.23 eV above the valence-band top and 0.62 eV below the conduction-band bottom. No negative state was found to be stable in the gap.", "Counting from the valence-band top, the study from r²SCAN's energies, in HSE06's gap of 4.84 eV on r²SCAN's structure, has (+2/+1) at 3.07 eV; (+1/0) at 4.26 eV.", "At a charge of +2, its 3 nearest Y (at first 2.24 to 2.33 Å away) move about 0.25 Å outwards, and its 2 nearest Ba (at first 2.73 Å away) move about 0.1 Å outwards. At a charge of +1, with one unpaired electron and 80% of the atoms' spin on three Y and two Ba, its 3 nearest Y (at first 2.24 to 2.33 Å away) move about 0.15 Å outwards, and its 2 nearest Ba (at first 2.73 Å away) move about 0.05 Å outwards. At a charge of 0, its 3 nearest Y (at first 2.24 to 2.33 Å away) move about 0.05 Å outwards, and its 2 nearest Ba (at first 2.73 Å away) move about 0.05 Å outwards.", "The defect's own relaxation in HSE06 gained 0.01 eV at +2, 0.03 eV at +1 and 0.03 eV at 0.", "At a charge of +1 the defect can capture a hole from the valence-band top, which frees 3.10 eV. The atoms then move, by 2.7 amu^½ Å in mass-weighted distance, and give 0.94 eV to phonons, so the emission peaks at 2.17 eV. Of that relaxation, 0.33 eV is the correction for the cell's size, mostly for the ions' polarisation beyond it. The motion and its forces are only those within the cell. By the forces that set off that motion, the phonons' mean energy is 47 meV, and so the Huang–Rhys factor is 20. That makes the band 0.49 eV wide at half its height in the cold, and 0.58 eV at 300 K. The two states' parabolas cross 1.3 eV up, which is the classical barrier to capture without light. Any error in HSE06's gap passes into these energies. Stiff modes rule the phonons' mean energy, so the Huang–Rhys factor is a lower bound. In our one test, HSE06 put the emission of C in GaN 0.6 eV too low.", "No run was made at a negative charge, since the search stops where PBEsol shows no level of the defect's own for more electrons, so such a state isn't ruled out.", "The levels on the other sites are only for information, and are from r²SCAN's energies in the first supercell, counted from HSE06's valence-band top. On O3 it costs 0.12 eV more in mid-gap, and has (+2/+1) at 2.86 eV; (+1/0) at 4.19 eV. On O2 it costs 0.92 eV more in mid-gap, and has (+2/+1) at 2.42 eV; (+1/0) at 3.87 eV. Another site is within 0.1 eV of the cheapest somewhere in the gap, and its donor and deepest levels may differ from the reported site's by over 0.25 eV, so the real crystal may have both sites' levels.", "HSE06 often makes so wide a gap too narrow, by a few tenths of an eV or, in the widest, by over 2 eV, so levels may lie further from one edge or both than is given, and one just inside the true gap may be missed.", "The remaining notes are on the crystal's structure and ground state.", "Learned potentials relaxed some other structures of this formula and put them higher, and DFT didn't calculate them, so one may still be lower."]}, "run_times": {"this_property": ["Our DFT code, r²SCAN single point (28 atoms, 24 k-points): 22 s on 4 vCPUs (Intel Xeon 6975P-C).", "Our DFT code, HSE06 single point with band energies (28 atoms, 12 k-points, bands at 4 k-points): 2.0 min on 16 vCPUs (AMD EPYC).", "Our DFT code, r²SCAN single point with band energies (28 atoms, 48 k-points, bands at 4 k-points): 22 s on 4 vCPUs (Intel Xeon 6975P-C).", "Our DFT code, r²SCAN DFPT Γ-point phonons, permittivity and Born charges with their ground state (28 atoms, 24 k-points, further k-points of its own for the field's response): 56 s on 16 vCPUs (AMD EPYC).", "pydefect, finite-size charge corrections, 22 runs: 2 to 4 s each on 4 vCPUs, summing to 55 s.", "Its runs, timed or not, include those on the perfect crystal, and the semilocal search for the defect's structures."]}}